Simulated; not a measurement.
{"formula": "CaLaMgNbO6", "space_group": "Cm", "property": "second-order optical susceptibility", "method": {"name": "r²SCAN perturbation theory to third order, for the electrons at low frequency with the ions held", "program": "The DFT code, with our own scripts for the figures over directions", "known_error": "In our tests on 17 crystals with gaps over 1.5 eV in r²SCAN, a main entry was typically 15% from the one measured with infrared light and at worst 3 times it, in NaNO₂, and small entries were far rougher."}, "notes": ["The response has local fields but no excitons, and keeps r²SCAN's own gap, which is about 4.2 eV on its k-mesh, though a mesh can miss the band edges.", "d is half of χ⁽²⁾, in Voigt's notation with x along a, y along b and z normal to both. Symmetry, and Kleinman's at low frequency, gives the entries that aren't listed, and all change sign in the inverted crystal.", "A powder's d is Kurtz and Perry's root mean square over orientations, which ignores phase matching. The largest d is a size, without its sign.", "Miller's ratio is the powder's d over the cube of the mean linear susceptibility.", "The remaining notes are on the crystal's structure and ground state.", "In a wide-gap oxide of Ti, V, Nb, Ta, Mo or W, the gap in r²SCAN is typically 0 to 15% below the measured edge of absorption, by our tests."], "structure": {"cell": {"a": 9.667, "b": 5.579, "c": 5.591, "beta": 125.25}, "sites": [["Ca", "2a", 0, 0, 0], ["La", "2a", 0.4983, 0, 0.4675], ["Mg", "2a", 0.7498, 0, 0.2305], ["Nb", "2a", 0.248, 0, 0.7293], ["O", "2a", 0.0082, 0, 0.5885], ["O", "2a", 0.4931, 0, 0.8812], ["O", "4b", 0.1979, 0.2443, 0.4315], ["O", "4b", 0.3032, 0.2488, 0.0255]], "relaxed_in": "r²SCAN", "starting_structure": "a calculated one from the Alexandria database"}, "values": {"powder_d_pm_per_V": 2.37, "largest_d_with_pump_and_harmonic_polarised_alike_pm_per_V": 3.8, "light_polarised_for_that_d": "at θ = 73° from z and φ = 54° from x", "d_pm_per_V": {"d12": 2.67, "d33": -2.29, "d31": 1.98, "d32": 1.35, "d13": -0.38, "d11": -0.2}, "refractive_indices_for_light_polarised": {"along b": 2.074, "at θ = 70° from z and φ = 0° from x": 2.081, "at θ = 20° from z and φ = 180° from x": 2.113}, "miller_ratio_pm_per_V": 0.062}, "ground_state": {"method": "r²SCAN", "program": "dft", "energy_above_hull_meV_per_atom": 6, "magnetic_order": "none"}, "run_times": {"this_property": ["r²SCAN DFPT Raman tensors and χ⁽²⁾ with their ground state (10 atoms, 3×3×3 k-mesh, 5×5×5 k-mesh for the density and further k-points of its own for the field's response): 46 s on 16 vCPUs (AMD EPYC)."]}}